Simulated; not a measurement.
{"property": "binding of a point defect to a dislocation", "host": "Si", "host_structure": "diamond-cubic", "dislocation": "perfect screw dislocation", "burgers_vector": "1/2⟨110⟩, 3.85 Å long", "line": "⟨110⟩", "form": "glide set, reconstructed with a double period, which in r²SCAN lies 0.08 eV/Å above the lowest form found", "defect": "interstitial Na", "series": ["Interstitials at the perfect screw dislocation (glide set) in Si, by defect", "Interstitial Na at the dislocations of Si, by dislocation", "Interstitial Na at the perfect screw dislocation (glide set) in diamond-cubic elements, by host"], "definition": "The defect's energy in the perfect crystal less that at its best place found at the core, each over the same cell without it, so that a positive value means attraction. The defect is defined by the atoms added and removed, and may take any shape. The main value has the Fermi level at the middle of each method's own gap, and on each side the charge that HSE06 makes stable there, among those found. The cores' own bands keep their filling.", "cell": "A periodic cell of 576 atoms, 15.4 Å long along the line, has two straight dislocations of opposite sign. Each lies 19 Å from the nearest other, and the cell was strained to cancel its mean stress, except along the line. They were begun undissociated, and the cell is too small for widely split partials. One dislocation takes the defect.", "method": "Plane-wave PAW DFT in our DFT code, at 0 K, with no vibrations or spin–orbit coupling. Every run has a cutoff of 330 eV (the middle of its fade, and below the program's default for many elements) and Gaussian smearing of 0.01 eV. r²SCAN relaxed the structures, at its own lattice. The values in HSE06 and a dielectric-dependent r²SCAN hybrid (8.5% exact exchange, which is 1/ε∞ in r²SCAN) are single points on those. Each supercell's energy follows our DFT code's search for lower electronic states, magnetic ones included. The reference is a perfect supercell of 576 atoms with the same length along the line. Forces are under 0.02 eV/Å, at the k-point (¼, ¼, ¼). Charged cells have Kumagai and Oba's correction, with r²SCAN's static permittivity (a mean of 11.7), and the two cells are aligned by the potential at the atoms farthest from the cores. A charge counts only where our own test finds its carriers bound to the defect, and not spread through the cell or along a core. A carrier that only a hybrid's own relaxation would trap is missed.", "search": "At the core the learned potential PET-MAD made 96 relaxations, from unlike hollows and other places and from random leaps. At each charge of the main search another learned potential relaxed 76 starts. In 32 more in all, the interstitial had changed places with a near atom. DFT relaxed 6 structures: the lowest of those, and at other charges its own lowest. The perfect crystal was searched likewise, with 2 in DFT.", "known_errors": "This kind of calculation missed its small check against measurements. In Si, r²SCAN binds neutral O 44% and neutral B 90% more strongly than measured, and neutral Au 53% more weakly, though measurements average over sites. A weaker check of sites, mostly against images of nitride alloys, passed with 9 of 10: in eight cases in GaN, AlN and diamond (four from one experiment) r²SCAN puts the solute on the observed side of the core, as its size alone would, and in GaN it picks the dislocation that gathers more Al, but not the one that gathers more Mg. Binding energies in other hosts, and the charge levels, are unchecked. In 15 repeats, a cell with 1.8 times the atoms changed r²SCAN's binding by 0.025 eV (3%) on average, and by up to 0.08 eV (20%) for a charged dopant in GaAs. In 5, a longer line changed it by 0.016 eV (1%) on average. In 29 random cases, two searches from different seeds, one twice as wide and neither with exchanges of atoms, gave main values within 0.05 eV in 25. For a vacancy and an interstitial in SiC they differed by 0.6 and 0.7 eV (19 and 66%). In 6 cases the energy at some charge differed by over 0.1 eV, so the other charges and the levels are less sure. On 67 bindings in 14 semiconductors, r²SCAN in VASP differed by 0.024 eV (2%) on average, and at most by 0.18 eV (43%), for Cu in InP. That leaves out five in which VASP ended in another spin state, and those in which it gave no value. In 58 tests of r²SCAN, PBEsol and RPBE on small cells, these settings gave forces within 0.5% of those at 600 eV with the default cores.", "doubts": ["Some of these results are doubtful; see the notes after them."], "charge": {"at_the_core": 1, "in_the_perfect_crystal": 1}, "binding_energy_eV": {"r²SCAN": 1.37, "HSE06": 1.36, "dielectric-dependent r²SCAN hybrid": 1.37}, "agreement": "All find attraction. They span 0.01 eV, or 1% of their mean size.", "by_charge": {"+1": {"r²SCAN at the core": "11 Si at 2.74–3.41 Å, 0.0 μB", "r²SCAN in the perfect crystal": "10 Si at 2.51–2.78 Å, 0.0 μB", "binding_eV": {"r²SCAN": 1.37, "HSE06": 1.36}}, "0": {"r²SCAN at the core": "leaves electrons in a band", "r²SCAN in the perfect crystal": "leaves electrons in a band"}}, "charge_levels": {"about": "Transitions between the charges that count, in eV above the perfect crystal's valence edge, so with no shallow, hydrogen-like ones. HSE06 has only the charges that r²SCAN makes stable in or near its gap, at the core or in the crystal. The core's are given only within the window in which the clean core stays neutral, as judged by the clean array's bands and by opening a bond to trap two carriers.", "r²SCAN": {"crystal's_gap": 0.77, "in_the_perfect_crystal": "none found", "window": [0.21, 0.57], "at_the_core": "none found", "binding_eV_with_the_Fermi_level_at_the_window's_ends": [1.37, 1.37]}, "HSE06": {"crystal's_gap": 1.15, "in_the_perfect_crystal": "none found", "window": [0.22, 0.95], "at_the_core": "none found", "binding_eV_with_the_Fermi_level_at_the_window's_ends": [1.36, 1.36]}}, "by_place": {"about": "r²SCAN's binding at each unlike place that it relaxed, with the charge +1 there and in the perfect crystal.", "columns": ["x from the core's middle (Å)", "y", "the clean site's volume (% over the crystal's)", "nearest atoms", "binding (eV)"], "rows": [[1.2, -0.8, 4.1, "11 Si at 2.74–3.41 Å", 1.37], [0.2, 1.5, 3.4, "10 Si at 2.60–3.23 Å", 1.04], [2.5, 4.6, 1.3, "10 Si at 2.55–3.12 Å", 0.97], [2.7, 5.0, 1.2, "10 Si at 2.52–2.89 Å", 0.17]]}, "structures_in_r²SCAN": {"about": "Of the main states. Atoms are given in Å from the guest, with z along the line, and at the core y normal to {111}. The crystal's nearest neighbours are 2.36 Å apart. An interstitial's clean site is the six nearest atoms of the clean cell. A Löwdin charge depends on its basis, and suits only a comparison of the two places.", "clean_core": {"period_ang": 7.7, "in_7.70_ang_of_line": {"rings_of_3_4_5_or_7_atoms": {"5": 4, "7": 8}, "atoms_without_their_four_usual_neighbours": {}}, "shortest_and_longest_bonds_ang": {"Si–Si": [2.29, 2.52]}, "least_and_greatest_bond_angle_deg": [92, 126]}, "at_the_core": {"ang_from_the_core's_middle": 1.5, "clean_site's_Voronoi_volume_percent_over_the_crystal's": 4.1, "electron's_potential_energy_at_the_clean_site_over_the_far_atoms'_eV": -0.14, "nearest_atoms": "11 Si at 2.74–3.41 Å", "host_atoms_that_moved_over_0.3_bonds": 0, "Lowdin_charge_e": 0.75, "moment_added_to_the_cell_muB": 0.0, "charge_correction_eV": 0.07, "atoms": ["Na 0.00 0.00 0.00", "Si -0.56 -2.01 1.78", "Si -0.42 0.33 -2.69", "Si -0.44 0.29 2.70", "Si 1.69 1.24 -1.78", "Si 2.76 0.43 0.23", "Si 0.57 -2.74 -0.23", "Si -2.04 1.44 -1.34", "Si -2.04 1.45 1.35", "Si -0.52 -2.01 -2.31", "Si 1.70 1.20 2.31", "Si 2.80 -1.94 -0.01", "Si -2.76 -2.66 1.05", "Si 1.54 3.54 -1.05"]}, "in_the_perfect_crystal": {"nearest_atoms": "10 Si at 2.51–2.78 Å", "host_atoms_that_moved_over_0.3_bonds": 0, "Lowdin_charge_e": 0.76, "moment_added_to_the_cell_muB": 0.0, "charge_correction_eV": 0.07, "atoms": ["Na 0.00 0.00 0.00", "Si 1.18 -0.84 -2.04", "Si 1.18 -0.84 2.04", "Si 0.00 2.51 0.00", "Si -2.36 -0.84 0.00", "Si -2.27 1.60 0.00", "Si 1.14 1.60 -1.96", "Si -1.13 -1.61 -1.96", "Si 1.14 1.60 1.96", "Si -1.13 -1.61 1.96", "Si 2.27 -1.61 0.00"]}}, "notes_on_the_results": {"doubts": ["With the guest taken out again, the dislocation relaxed up to 0.46 eV below the clean cell in r²SCAN. In every method such a fall is taken off the binding of each state whose core has changed in that way, which the main one's hasn't. A state that is only about halfway there is unsure by the whole fall, and a level includes any difference between its two charges' falls."]}, "run_times": ["r²SCAN relaxation of the host alone in the dipole's cell, with a search for lower electronic states, in our DFT code (576 atoms): 301 s on 32 vCPUs (AMD EPYC).", "a search of a defect's sites and shapes, with the learned potential PET-MAD, 2 runs (576 atoms): 329 to 393 s each on 16 vCPUs (AMD EPYC).", "r²SCAN relaxation of the defect in the dipole's cell, with a search for lower electronic states, in our DFT code, 6 runs (577 atoms): 25 to 75 s each on one H100.", "relaxations with a learned potential, and not DFT, 10 runs (577 atoms): 3 to 19 s each on one shared H100.", "r²SCAN relaxation of the host after the guest has left, in the dipole's cell, with a search for lower electronic states, in our DFT code (576 atoms): 25 s on one H100.", "HSE06 single point of the defect in the dipole's cell, with a search for lower electronic states, in our DFT code (577 atoms): 48 s on one H100.", "HSE06 single point of the host alone in the dipole's cell, with a search for lower electronic states, in our DFT code (576 atoms): 44 s on one H200.", "r²SCAN relaxation of carriers that the clean core traps, in the dipole's cell, with a search for lower electronic states, in our DFT code, 2 runs (576 atoms): 362 to 719 s each on 32 vCPUs (AMD EPYC).", "dielectric-dependent r²SCAN hybrid single point of the defect in the dipole's cell, with a search for lower electronic states, in our DFT code (577 atoms): 60 s on one H100.", "dielectric-dependent r²SCAN hybrid single point of the host alone in the dipole's cell, with a search for lower electronic states, in our DFT code (576 atoms): 59 s on one H200.", "r²SCAN relaxation of the host alone in the perfect supercell, with a search for lower electronic states, in our DFT code (576 atoms): 321 s on 32 vCPUs (AMD EPYC).", "r²SCAN relaxation of the defect in the perfect supercell, with a search for lower electronic states, in our DFT code, 2 runs (577 atoms): 25 to 33 s each on one H100.", "HSE06 single point of the defect in the perfect supercell, with a search for lower electronic states, in our DFT code (577 atoms): 47 s on one H100.", "HSE06 single point of the host alone in the perfect supercell, with a search for lower electronic states, in our DFT code (576 atoms): 47 s on one H100.", "dielectric-dependent r²SCAN hybrid single point of the defect in the perfect supercell, with a search for lower electronic states, in our DFT code (577 atoms): 60 s on one H100.", "dielectric-dependent r²SCAN hybrid single point of the host alone in the perfect supercell, with a search for lower electronic states, in our DFT code (576 atoms): 56 s on one H200."]}